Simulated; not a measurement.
{"material": "amorphous HfMgO₃ on Ge₇Sn", "family": "amorphous insulators on silicon, germanium and other cubic channels", "design": {"channel": "Ge7Sn", "host": "Mg", "guest": "Hf", "share": 0.5, "nitrogen": 0}, "what": "one cell of amorphous HfMgO₃", "formula": "Hf22Mg22O66", "method": "Quenched from the melt with the learned potential PET-MAD, which also gave the vibrations, and relaxed with its cell in r²SCAN (our DFT code). The gap with vibrations is from one snapshot, so its difference from the gap at rest is noisy. A gap is at Γ. It passes over one filled level for every 20 anions, and up to as many empty ones that are spread over fewer than ten atoms. The optical permittivity is from r²SCAN in VASP.", "check_against_measurements": {"summary": "This method failed its check, against internal photoemission from one group on 12 channels and photoemission from seven groups on silicon. Between channels, a change in the insulator's conduction edge over the channel's valence edge was 0.68 eV off (root mean square), where 0.5 was allowed and predicting no change gives 0.70. A change of insulator was 0.69 eV off for electrons, against 0.64, and 0.87 for holes, against 0.92. Without silica, both were about twice as far off as predicting no change. Against internal photoemission, the conduction edges of insulators other than silica lay 0.5 eV too low on silicon, on average, and 0.5 eV too high on germanium. Barriers for holes were 0.7 eV too high on average, and Al₂O₃'s and HfO₂'s on silicon 0.9 to 2.3 eV too high. Nine of the alloy channels weren't compared, SiGe among them. The channel's gap, which the barrier for electrons subtracts, is unchecked, as are the density, the permittivity and the bonds.", "properties": {}}, "caveats": ["By our own rule, a cell is partly crystallised if its cations' strongest Bragg peak is over half a perfect crystal's. Glassy ones have 0.15 to 0.4 of it, and some lie between.", "The hybrid's gaps of these glasses can miss those of real films by about 2 eV either way. Silica's is 9.9 eV against a measured 8.9 (Afanas'ev and Stesmans, 2000)."], "quench_ps": 14.1, "partly_crystallised": false, "density_g_cm3": 6.879, "optical_permittivity_zz": 3.639, "gap_ev": {"r2scan": 4.484, "hse06": 5.5, "dielectric_dependent_pbe0": 6.476, "dielectric_dependent_pbe0_with_vibrations": 6.232}, "cations": {"Hf": {"anions_around": 6.364, "median_bond_angstrom": 2.105}, "Mg": {"anions_around": 5.0, "median_bond_angstrom": 2.038}}, "largest_force_left_ev_angstrom": 0.024, "structure_from_learned_potential": {"lattice_angstrom": [[11.074, 0.0, 0.0], [0.0, 11.074, 0.0], [0.0, 0.0, 11.074]], "sites_fractional": [["Mg", 0.7147, 0.7106, 0.7669], ["O", 0.1475, 0.9288, 0.1436], ["O", 0.7963, 0.3555, 0.6174], ["Mg", 0.8921, 0.3217, 0.0337], ["Hf", 0.2975, 0.0807, 0.4982], ["Mg", 0.4445, 0.5707, 0.9789], ["O", 0.7504, 0.2898, 0.3251], ["Hf", 0.1577, 0.5424, 0.0166], ["Hf", 0.4202, 0.5654, 0.2417], ["O", 0.0797, 0.562, 0.8441], ["Hf", 0.9699, 0.5223, 0.2785], ["O", 0.6607, 0.9144, 0.24], ["Mg", 0.7066, 0.5499, 0.9784], ["Hf", 0.6013, 0.7667, 0.1302], ["Hf", 0.326, 0.0579, 0.795], ["Hf", 0.2346, 0.6299, 0.7626], ["O", 0.5603, 0.5006, 0.3819], ["Mg", 0.4797, 0.8209, 0.8821], ["Hf", 0.8249, 0.908, 0.3367], ["O", 0.3952, 0.9314, 0.1903], ["O", 0.1366, 0.7279, 0.6345], ["O", 0.7517, 0.0972, 0.9079], ["O", 0.451, 0.19, 0.8673], ["Mg", 0.9995, 0.0135, 0.0966], ["O", 0.9259, 0.5788, 0.6022], ["O", 0.9292, 0.217, 0.4604], ["Hf", 0.9349, 0.4942, 0.7668], ["O", 0.9617, 0.8861, 0.6701], ["O", 0.5218, 0.7193, 0.295], ["O", 0.4742, 0.9478, 0.4575], ["O", 0.9195, 0.9021, 0.9813], ["O", 0.05, 0.3511, 0.6848], ["O", 0.8984, 0.3426, 0.8633], ["Mg", 0.7838, 0.2483, 0.7734], ["Mg", 0.4239, 0.8431, 0.6196], ["Mg", 0.3081, 0.3095, 0.9367], ["O", 0.28, 0.71, 0.2409], ["O", 0.1168, 0.0316, 0.8138], ["O", 0.7952, 0.7648, 0.4511], ["O", 0.5895, 0.132, 0.1683], ["Hf", 0.2114, 0.6039, 0.4721], ["O", 0.3484, 0.4933, 0.846], ["O", 0.1355, 0.3693, 0.9754], ["O", 0.6121, 0.9025, 0.0009], ["Mg", 0.9735, 0.0633, 0.5564], ["Mg", 0.6744, 0.6262, 0.4477], ["O", 0.001, 0.1713, 0.0028], ["O", 0.3965, 0.708, 0.7383], ["Mg", 0.4366, 0.2146, 0.1587], ["O", 0.0587, 0.6841, 0.3963], ["Hf", 0.5645, 0.0621, 0.3446], ["O", 0.4852, 0.9452, 0.7557], ["O", 0.3936, 0.1531, 0.6375], ["Hf", 0.4343, 0.3472, 0.4202], ["O", 0.0633, 0.4404, 0.4114], ["O", 0.9163, 0.13, 0.7248], ["Mg", 0.0914, 0.8539, 0.3065], ["O", 0.2205, 0.7032, 0.9469], ["O", 0.8242, 0.6014, 0.8515], ["O", 0.6276, 0.6392, 0.6225], ["O", 0.3158, 0.4928, 0.3732], ["O", 0.6613, 0.162, 0.6772], ["O", 0.3428, 0.7246, 0.4908], ["Hf", 0.6691, 0.4246, 0.236], ["O", 0.4816, 0.3639, 0.2354], ["O", 0.2851, 0.9535, 0.6401], ["O", 0.5645, 0.5571, 0.1215], ["O", 0.9767, 0.9226, 0.4404], ["O", 0.235, 0.5122, 0.6231], ["Hf", 0.7067, 0.0357, 0.0755], ["Mg", 0.1334, 0.9004, 0.6928], ["Hf", 0.0551, 0.2147, 0.8272], ["Mg", 0.2474, 0.0643, 0.2206], ["O", 0.9734, 0.3638, 0.1891], ["O", 0.1342, 0.1203, 0.5449], ["Hf", 0.9571, 0.7496, 0.5419], ["Mg", 0.9516, 0.3915, 0.5401], ["O", 0.3904, 0.1444, 0.3279], ["Hf", 0.2845, 0.8359, 0.0688], ["O", 0.2857, 0.1987, 0.0837], ["Hf", 0.5121, 0.5457, 0.72], ["O", 0.025, 0.605, 0.1216], ["O", 0.0944, 0.1613, 0.2611], ["O", 0.2346, 0.9459, 0.3774], ["Hf", 0.5171, 0.2617, 0.7157], ["Mg", 0.9117, 0.2074, 0.2781], ["O", 0.5653, 0.2189, 0.4543], ["Hf", 0.3774, 0.8321, 0.344], ["O", 0.3179, 0.5067, 0.0954], ["O", 0.4586, 0.4009, 0.6035], ["Mg", 0.1108, 0.2521, 0.4122], ["O", 0.4416, 0.7367, 0.0414], ["O", 0.2743, 0.2804, 0.4764], ["O", 0.85, 0.0615, 0.1914], ["O", 0.7455, 0.8823, 0.7709], ["Mg", 0.634, 0.0173, 0.7893], ["O", 0.2342, 0.2336, 0.7938], ["O", 0.5798, 0.639, 0.871], ["O", 0.7976, 0.5379, 0.3192], ["Hf", 0.8906, 0.9694, 0.8206], ["Mg", 0.1211, 0.2574, 0.1147], ["Hf", 0.7446, 0.2274, 0.5005], ["O", 0.743, 0.4015, 0.0747], ["O", 0.752, 0.6924, 0.0837], ["O", 0.9336, 0.8294, 0.2232], ["Mg", 0.2267, 0.3339, 0.6432], ["O", 0.599, 0.4036, 0.7986], ["O", 0.7331, 0.0502, 0.4326], ["O", 0.3295, 0.9329, 0.9285], ["Mg", 0.9139, 0.7482, 0.0701]]}, "structure_after_r2scan": {"lattice_angstrom": [[11.361, -0.048, -0.165], [-0.048, 10.815, -0.35], [-0.165, -0.35, 10.853]], "sites_fractional": [["Mg", 0.7102, 0.7229, 0.7668], ["O", 0.1545, 0.9248, 0.1469], ["O", 0.8108, 0.3607, 0.6341], ["Mg", 0.8713, 0.286, 0.0283], ["Hf", 0.3063, 0.082, 0.5083], ["Mg", 0.4479, 0.5588, 0.9617], ["O", 0.7547, 0.2954, 0.3295], ["Hf", 0.1524, 0.5485, 0.011], ["Hf", 0.4209, 0.5496, 0.2307], ["O", 0.0755, 0.5643, 0.8385], ["Hf", 0.9603, 0.5207, 0.2703], ["O", 0.6678, 0.9044, 0.2446], ["Mg", 0.6945, 0.5318, 0.9634], ["Hf", 0.6019, 0.7546, 0.1273], ["Hf", 0.3263, 0.0632, 0.8076], ["Hf", 0.2226, 0.6441, 0.755], ["O", 0.555, 0.4935, 0.3743], ["Mg", 0.4821, 0.8291, 0.8874], ["Hf", 0.8249, 0.909, 0.3472], ["O", 0.4119, 0.9352, 0.2061], ["O", 0.1433, 0.7331, 0.6073], ["O", 0.7552, 0.1134, 0.919], ["O", 0.4512, 0.2119, 0.9057], ["Mg", 1.0, 0.0077, 0.1188], ["O", 0.9317, 0.5723, 0.5994], ["O", 0.9311, 0.2242, 0.4624], ["Hf", 0.9233, 0.4895, 0.7663], ["O", 0.9767, 0.8509, 0.7025], ["O", 0.5244, 0.7127, 0.2966], ["O", 0.4751, 0.9489, 0.4652], ["O", 0.8942, 0.9053, 0.9956], ["O", 0.0577, 0.3442, 0.6845], ["O", 0.9065, 0.3434, 0.8706], ["Mg", 0.7973, 0.2386, 0.7756], ["Mg", 0.4338, 0.8467, 0.6225], ["Mg", 0.3006, 0.3228, 0.9637], ["O", 0.2842, 0.7001, 0.2294], ["O", 0.1316, 0.0365, 0.8085], ["O", 0.7963, 0.7628, 0.4509], ["O", 0.5947, 0.1213, 0.1642], ["Hf", 0.2064, 0.5974, 0.4571], ["O", 0.3343, 0.5047, 0.8206], ["O", 0.1279, 0.366, 0.9766], ["O", 0.6185, 0.8902, 0.0016], ["Mg", 0.9735, 0.0852, 0.5547], ["Mg", 0.6544, 0.6419, 0.4352], ["O", 0.999, 0.1508, 0.9935], ["O", 0.3836, 0.721, 0.738], ["Mg", 0.4524, 0.1976, 0.0983], ["O", 0.0527, 0.6784, 0.3833], ["Hf", 0.5548, 0.0537, 0.334], ["O", 0.4931, 0.9563, 0.7667], ["O", 0.3981, 0.1629, 0.6582], ["Hf", 0.4304, 0.3374, 0.4118], ["O", 0.0638, 0.4379, 0.4014], ["O", 0.9208, 0.1209, 0.7247], ["Mg", 0.0929, 0.8544, 0.3121], ["O", 0.2148, 0.7109, 0.9471], ["O", 0.8107, 0.5992, 0.8438], ["O", 0.6083, 0.6631, 0.6135], ["O", 0.3137, 0.4778, 0.3564], ["O", 0.6542, 0.1831, 0.6898], ["O", 0.3496, 0.7112, 0.4857], ["Hf", 0.663, 0.4116, 0.2267], ["O", 0.4801, 0.3473, 0.217], ["O", 0.296, 0.9539, 0.6455], ["O", 0.5616, 0.5471, 0.1108], ["O", 0.9777, 0.9213, 0.4639], ["O", 0.2284, 0.5161, 0.6098], ["Hf", 0.7201, 0.0253, 0.0731], ["Mg", 0.1319, 0.9245, 0.653], ["Hf", 0.0666, 0.2212, 0.8297], ["Mg", 0.2512, 0.0744, 0.2243], ["O", 0.9626, 0.354, 0.1785], ["O", 0.1392, 0.1054, 0.5508], ["Hf", 0.9572, 0.7419, 0.5436], ["Mg", 0.9607, 0.3951, 0.5374], ["O", 0.3881, 0.1449, 0.3402], ["Hf", 0.2928, 0.8382, 0.0713], ["O", 0.2792, 0.1968, 0.0923], ["Hf", 0.4965, 0.5692, 0.7102], ["O", 0.0199, 0.6024, 0.1173], ["O", 0.0907, 0.1559, 0.2615], ["O", 0.2394, 0.9383, 0.383], ["Hf", 0.5148, 0.2785, 0.7451], ["Mg", 0.9128, 0.2173, 0.2827], ["O", 0.5708, 0.2206, 0.4428], ["Hf", 0.3785, 0.8226, 0.3496], ["O", 0.3203, 0.4911, 0.0703], ["O", 0.4709, 0.3996, 0.6061], ["Mg", 0.1166, 0.2487, 0.4215], ["O", 0.439, 0.7306, 0.0397], ["O", 0.2767, 0.2784, 0.4906], ["O", 0.8496, 0.0663, 0.2022], ["O", 0.7581, 0.8951, 0.762], ["Mg", 0.645, 0.0246, 0.779], ["O", 0.2426, 0.2412, 0.8064], ["O", 0.5751, 0.6652, 0.8626], ["O", 0.7927, 0.5373, 0.3053], ["Hf", 0.9072, 0.9674, 0.8286], ["Mg", 0.1119, 0.2531, 0.1153], ["Hf", 0.7408, 0.2352, 0.4989], ["O", 0.7298, 0.3795, 0.0627], ["O", 0.7496, 0.6781, 0.0844], ["O", 0.9385, 0.8429, 0.2262], ["Mg", 0.2382, 0.3485, 0.6633], ["O", 0.5687, 0.4393, 0.834], ["O", 0.7346, 0.0535, 0.4408], ["O", 0.3423, 0.9446, 0.9433], ["Mg", 0.904, 0.7437, 0.0721]]}, "run_times": ["r²SCAN and HSE06 on the channel's crystal in our DFT code (8 atoms): 55 s on 16 vCPUs (Intel Xeon).", "melt, quench and vibrations of the glass with PET-MAD, 6 runs (110 atoms): 1,648 to 2,528 s each on 4 vCPUs (AMD EPYC).", "r²SCAN relaxation of the glass in our DFT code, 6 runs (110 atoms): 123 to 495 s each on 16 vCPUs (AMD EPYC, Intel Xeon).", "levels of the glass in our DFT code, once with HSE06 and twice with dielectric-dependent PBE0, 6 runs (110 atoms): 381 to 506 s each on 16 vCPUs (AMD EPYC).", "melt and quench of the insulator on the channel with PET-MAD, 10 runs (244 atoms): 946 to 1,905 s each on 16 vCPUs (AMD EPYC, Intel Xeon).", "r²SCAN relaxation of the stack in our DFT code, 10 runs (244 atoms): 389 to 676 s each on 16 vCPUs (AMD EPYC, Intel Xeon)."]}